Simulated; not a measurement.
{"formula": "Y2Ni4ZnAs3", "space_group": "P-4m2", "property": "Bader charges", "method": {"name": "r²SCAN, with Bader's analysis of the density", "program": "our DFT code", "known_error": "In our tests on over 100 crystals, our DFT code's and VASP's mean charges of an element differed by 0.01 e in the median, and by about 0.3 e at most, in perchlorates, where our DFT code's match a calculation with all the electrons."}, "notes": ["Sites are numbered by element in the order of the structure's list, and are given only where an element's atoms differ by 0.05 e or more.", "A Bader charge is not an oxidation state: in a salt it's usually smaller, and in an alloy it also counts how the atoms share the space.", "Our own script averages the atoms' charges, and gives any maximum of the density on a bond between two like atoms of a non-metal or metalloid to those atoms.", "Electrons between the atoms, as in an electride, count as an atom's unless the density has a maximum there."], "structure": {"cell": {"a": 3.996, "c": 9.734}, "sites": [["Y", "2g", 0, 0.5, 0.2466], ["Ni", "1a", 0, 0, 0], ["Ni", "1b", 0.5, 0.5, 0], ["Ni", "2g", 0, 0.5, 0.6315], ["Zn", "1c", 0.5, 0.5, 0.5], ["As", "1d", 0, 0, 0.5], ["As", "2g", 0, 0.5, 0.8667]], "relaxed_in": "r²SCAN", "starting_structure": "a calculated one from the Alexandria database"}, "values": {"mean_charges_e": {"Y": 1.75, "Ni": -0.3, "Zn": 0.05, "As": -0.78}, "charges_of_unlike_sites_e": {"Ni1": -0.13, "Ni2": -0.12, "Ni3": -0.47, "As1": -0.69, "As2": -0.83}, "mean_basin_volumes_Å3": {"Y": 14.8, "Ni": 13.6, "Zn": 13.7, "As": 19.2}}, "ground_state": {"method": "r²SCAN", "program": "our DFT code", "energy_above_hull_meV_per_atom": 48, "magnetic_order": "none"}, "run_times": {"this_property": ["Our DFT code, r²SCAN single point with Bader charges (10 atoms, 588 k-points): 57 s on 4 vCPUs (AMD EPYC)."]}}